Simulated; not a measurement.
{"formula": "Ba2Ag4ZnIn3", "space_group": "P-4m2", "property": "orbital make-up of the electronic states", "method": {"name": "r²SCAN, with Löwdin's projections of the states", "program": "our DFT code", "known_error": "In our tests on 61 crystals, our DFT code and VASP agreed within 0.05 eV on a centre and 1 point on a share nine times in ten, but another choice of orbitals often changes a share by 10 to 60% of itself, and typically moves a centre by 0.1 eV, or by 0.3 for an early metal's d and 0.7 for a metal's p."}, "notes": ["Our DFT code projects the states on free atoms' orbitals, made orthogonal by Löwdin's method, and our own script averages over energy, so counts and shares are approximate.", "A shell's centre is the mean energy of the middle 80% of its filled states, over all its element's atoms, and its marks are the means around their 10% and 90% points. Its count includes its share of the bonds, so a formally empty shell has one too.", "In our tests against measurement (in arXiv:1505.05245 and arXiv:2007.11150), r²SCAN put the d states of Zn and Cd 1.6 to 3.2 eV too high.", "Energies are from the Fermi level, and states are counted down to −12 eV, or −17 for Ba 5p, Zn 3d, In 5s and In 5p. A shell may have gaps between its marks, so its centre is a mean and needn't be a level. Weight in a distant band can pull a mark far out, and the centre too.", "Densities of states are of both spins, and are converged to about 5%, except beside narrow peaks and in dips. Those at the Fermi level are averaged over about 0.1 eV, so beside a steep edge they take in its tail.", "The rest of the states lies in shells that aren't named, such as most elements' outer s, or in no orbital, as between the atoms. Most metals' empty p shells aren't projected on, so their neighbours' counts and shares take in part of that weight.", "The empty d shell of Ba is projected on for the shares, and not for the counts.", "The d shell of Ba is wide enough to take in part of the neighbours' states, so its weight at the Fermi level can be too high.", "These states are calculated without spin–orbit coupling, which would split Ba 5p and In 5p."], "values": {"filled_shells": {"Ba 5p": {"electrons_per_atom": 6.0, "centre_eV": -13.88, "lower_mark_eV": -14.0, "upper_mark_eV": -13.7}, "Ag 4d": {"electrons_per_atom": 9.8, "centre_eV": -5.01, "lower_mark_eV": -5.6, "upper_mark_eV": -4.4}, "Zn 3d": {"electrons_per_atom": 10.0, "centre_eV": -7.43, "lower_mark_eV": -7.5, "upper_mark_eV": -7.3}, "In 5s": {"electrons_per_atom": 1.6, "centre_eV": -5.43, "lower_mark_eV": -7.2, "upper_mark_eV": -1.6}, "In 5p": {"electrons_per_atom": 2.7, "centre_eV": -1.98, "lower_mark_eV": -5.6, "upper_mark_eV": -0.2}}, "states_at_the_fermi_level_per_eV_per_atom": 0.69, "mean_states_per_eV_per_atom_in_ranges_from_the_fermi_level": {"−1.5 to 0 eV": 0.43, "−0.3 to 0 eV": 0.6, "0 to 0.3 eV": 0.57, "0 to 1.5 eV": 0.48}, "shares_at_the_fermi_level_percent": {"In 5p": 52, "Ba 5d": 28, "Ag 4d": 4, "In 5s": 3, "the rest": 13}, "states_at_the_fermi_level_per_eV_per_atom_of_its_element": {"Ba 5d": 0.96, "Ag 4d": 0.071, "Zn 3d": 0.006, "In 5s": 0.061, "In 5p": 1.18}}, "structure": {"cell": {"a": 4.927, "c": 10.821}, "sites": [["Ba", "2g", 0, 0.5, 0.2519], ["Ag", "1a", 0, 0, 0], ["Ag", "1b", 0.5, 0.5, 0], ["Ag", "2g", 0, 0.5, 0.6183], ["Zn", "1c", 0.5, 0.5, 0.5], ["In", "1d", 0, 0, 0.5], ["In", "2g", 0, 0.5, 0.8765]], "relaxed_in": "r²SCAN", "starting_structure": "a calculated one from the Alexandria database"}, "ground_state": {"method": "r²SCAN", "program": "our DFT code", "energy_above_hull_meV_per_atom": 64, "magnetic_order": "none"}, "notes_on_the_results": {"notes": ["Within 1.5 eV of the Fermi level the density of states, per eV and atom and averaged over about 0.1 eV, is highest (0.70) at −0.05 eV. Within 1.5 eV of the Fermi level it is lowest (0.25) at −1.40 eV."]}, "run_times": {"this_property": ["Our DFT code, r²SCAN single point with density of states, 2 runs (10 atoms, 196 k-points, 1,014-point k-mesh for the density of states): 48 to 70 s each on 16 vCPUs (Intel Xeon).", "Of these, the runs added for the analysis of the shells (methods run: r²SCAN) used 19 vCPU-minutes.", "Of these, the runs added for the analysis of the Fermi level (methods run: r²SCAN) used 13 vCPU-minutes.", "A calculation may also rest on runs that weren't added for it."]}}